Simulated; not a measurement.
{"formula": "Ca4Sb2S", "space_group": "I-42d", "property": "Seebeck coefficient against doping and temperature", "of": {"carriers": "electrons"}, "method": {"name": "Boltzmann equation at a constant relaxation time, on HSE06's bands with spin–orbit coupling, as our own script fitted them to its levels and r²SCAN's", "program": "The DFT code and BoltzTraP2 26.3.1", "known_error": "In our only tests with gaps over 1 eV in r²SCAN, on three oxides and TiCoSb, whose gaps reach 2.2 eV, it fell short of all 14 measured coefficients, typically by a third."}, "notes": ["BoltzTraP2 interpolated the bands from 90 k-points that symmetry leaves distinct, and misses further points near the edges by about 5 meV.", "Each mass is that of one parabolic band with as many electrons and the same conductivity or Seebeck coefficient.", "The values without an axis are for grains of all orientations side by side.", "While one sign of carrier conducts, the coefficient depends on how the relaxation time changes with energy, and not on its length. The second set of values has scattering in proportion to the density of states, which in doped crystals missed measurements by more, nearly always falling short, and sometimes had the wrong sign.", "Doping only moves the Fermi level in the static crystal's bands, which is crude at 10²¹ per cm³. Phonon drag and polarons are left out, and whether the crystal can be so doped or so heated isn't calculated.", "The remaining notes are on the crystal's structure and ground state.", "The gap in r²SCAN+rVV10 is typically 20 to 30% too narrow, by our tests.", "With spin–orbit coupling a gap in r²SCAN+rVV10 is usually too narrow, so it needn't be nearer the real one than the gap without."], "caution": "Some of these results are doubtful; see the notes after them.", "structure": {"cell": {"a": 9.103, "c": 9.419}, "sites": [["Ca", "16e", 0.071, 0.1903, 0.3041], ["Sb", "8d", 0.3724, 0.25, 0.125], ["S", "4a", 0, 0, 0]], "relaxed_in": "r²SCAN+rVV10", "starting_structure": "a calculated one from the Materials Project"}, "values": {"net_doping_per_cm3": [1e+18, 1e+19, 1e+20, 1e+21], "seebeck_coefficient_microvolt_per_K": {"300 K": [-474, -284, -143, -87], "600 K": [-656, -460, -278, -142], "900 K": [-744, -547, -353, -179]}, "seebeck_coefficient_with_scattering_by_density_of_states_microvolt_per_K": {"300 K": [-376, -186, -43, 35], "600 K": [-524, -327, -143, -14], "900 K": [-613, -415, -222, -61]}, "seebeck_coefficient_by_axis_microvolt_per_K": {"a": {"300 K": [-466, -279, -153, -108], "600 K": [-691, -495, -316, -186], "900 K": [-795, -597, -404, -229]}, "c": {"300 K": [-475, -286, -140, -81], "600 K": [-648, -451, -268, -128], "900 K": [-728, -530, -335, -159]}}, "conductivity_over_relaxation_time_1e18_per_ohm_m_s": {"300 K": [0.049, 0.47, 3.6, 16], "600 K": [0.024, 0.24, 2.1, 14], "900 K": [0.016, 0.15, 1.5, 12]}, "conductivity_over_relaxation_time_by_axis_1e18_per_ohm_m_s": {"a": {"300 K": [0.014, 0.13, 0.95, 5.2], "600 K": [0.0073, 0.072, 0.67, 5.3], "900 K": [0.0058, 0.058, 0.57, 5.3]}, "c": {"300 K": [0.12, 1.2, 9.0, 39], "600 K": [0.057, 0.56, 5.1, 32], "900 K": [0.035, 0.35, 3.4, 26]}}, "undoped_seebeck_coefficient_microvolt_per_K": {"900 K": 416}, "undoped_seebeck_coefficient_with_scattering_by_density_of_states_microvolt_per_K": {"900 K": 760}, "undoped_seebeck_coefficient_by_axis_microvolt_per_K": {"a": {"900 K": 773}, "c": {"900 K": -139}}, "undoped_conductivity_over_relaxation_time_1e18_per_ohm_m_s": {"900 K": 0.00028}, "undoped_conductivity_over_relaxation_time_by_axis_1e18_per_ohm_m_s": {"a": {"900 K": 0.00026}, "c": {"900 K": 0.00033}}, "undoped_carriers_of_each_sign_per_cm3": {"900 K": 5000000000000000.0}, "fermi_level_above_the_conduction_band_bottom_eV": {"300 K": [-0.07, -0.01, 0.07, 0.17], "600 K": [-0.25, -0.13, 0.0, 0.14], "900 K": [-0.46, -0.28, -0.1, 0.1]}, "conductivity_mass_in_electron_masses": {"300 K": [0.57, 0.6, 0.78, 1.7], "600 K": [1.2, 1.2, 1.3, 2.0], "900 K": [1.8, 1.8, 1.9, 2.3]}, "seebeck_mass_in_electron_masses": {"300 K": [0.86, 0.9, 1.2, 3.1], "600 K": [1.8, 1.8, 2.0, 2.8], "900 K": [2.3, 2.3, 2.4, 2.7]}, "highest_power_factor_over_relaxation_time_1e10_W_per_m_K2_s": {"300 K": 12, "600 K": 29, "900 K": 39}, "doping_at_that_power_factor_per_cm3": {"300 K": 1e+21, "600 K": 1e+21, "900 K": 1e+21}, "seebeck_coefficient_at_that_power_factor_microvolt_per_K": {"300 K": -87, "600 K": -142, "900 K": -179}, "with_a_coefficient_of_at_least_100_microvolt_per_K": {"highest_power_factor_over_relaxation_time_1e10_W_per_m_K2_s": {"300 K": 10}, "doping_at_that_power_factor_per_cm3": {"300 K": 4e+20}, "seebeck_coefficient_at_that_power_factor_microvolt_per_K": {"300 K": -101}}, "gap_of_these_bands_eV": 1.6}, "ground_state": {"method": "r²SCAN+rVV10", "program": "dft", "energy_above_hull_meV_per_atom": 68, "magnetic_order": "none"}, "notes_on_the_results": {"notes": ["The bands are r²SCAN's, corrected by a fit to HSE06's own levels at 35 k-points. Near the edges the fit misses a point that is left out of it by about 6 meV, on average.", "The bands have a gap of 1.60 eV, against a gap of 1.34 eV in r²SCAN with spin–orbit coupling.", "Within 0.3 eV of their bottom, the conduction bands have minima at Γ (one valley), at a point near k = (0.75, 0.25, 0.2) (8 valleys, 0.16 eV higher), at the zone-boundary point k = (0.5, 0.5, 0) (2 valleys, 0.20 eV higher) and at a point near k = (0, 0, 0.77) (2 valleys, in one spin–orbit branch, 0.21 eV higher). Here k is in the reciprocal axes of the conventional cell. Valleys with a barrier of under 15 meV between them count as one. Where the coupling parts the spins, a valley that is named for a point may lie beside it.", "The undoped values hang on the gap, and the coefficient above all on the assumption that electrons and holes have the same relaxation time. At 900 K they hold only for a perfect crystal, since a real one's defects can outnumber so few carriers. At 900 K the coefficient can be tens of μV/K off, since the sums count no state over 18 kT from the Fermi level. At 300 and 600 K the gap is too wide for the sums to give them.", "The highest power factor is sought among the dopings of 10¹⁷ to 10²¹ per cm³ that give the coefficient the carriers' own sign, and leave the Fermi level within 0.5 eV of the gap. At 300, 600 and 900 K it is still rising at one of those limits. At 300 K its coefficient is under 100 μV/K in size, so the carriers' own conduction of heat would leave a poor thermoelectric."]}, "run_times": {"this_property": ["r²SCAN single point, 2 runs (14 atoms): 9 s (3×3×3 k-mesh) and 13 s (5×5×5 k-mesh) on 4 vCPUs (AMD EPYC).", "r²SCAN single point with band energies, 2 runs (14 atoms, 3×3×3 k-mesh): 13 s (bands at 3 k-points) and 32 s (bands at 37 k-points) on 4 vCPUs (AMD EPYC).", "r²SCAN+SOC single point with band energies, 6 runs (14 atoms, 3×3×3 k-mesh): from 10 s (bands at 3 k-points) to 75 s (bands at 18 k-points) on 16 vCPUs, summing to 3.8 min.", "Gaussian-process model of a hybrid's correction to the bands, 3 runs: 1 to 2 s each on 4 vCPUs (AMD EPYC), summing to 5 s.", "HSE06+SOC single point with band energies, 3 runs (14 atoms, 16 k-points, light settings): from 2.3 min to 6.1 min (both of those: bands at 9 k-points) on 32 vCPUs (Intel Xeon), summing to 12 min.", "BoltzTraP2, band interpolation and Boltzmann transport (14 atoms, 20 bands, 90 irreducible k-points): 6 s on 4 vCPUs (AMD EPYC).", "BoltzTraP2, band interpolation and search for valleys (14 atoms, 20 bands, 90 irreducible k-points): 4 s on 4 vCPUs (AMD EPYC).", "Together these used 7.7 vCPU-hours."]}}